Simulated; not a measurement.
{"material": "amorphous Si₆₂H₃₈ at 1.868 g/cm³", "nominal_atomic_percent": {"H": 38.0, "Si": 62.0}, "how_its_cells_were_made": "Learned potentials (NEPs) cooled 6 melts of about 137 atoms (starting temperature 2000 to 2500 K) at 4.3 to 340 K/ps, at the stated density. Of several coolings of each, the amorphous one of lowest energy was annealed by the learned potential PET-MAD. The amorphous ones were 6 from NEP89. VASP, in r²SCAN+rVV10 without spin, then relaxed each glass's atoms at 0 K. Springs hindered gas molecules from forming while it was hot. The density is an input. So fast a quench leaves far more dangling bonds than a real film has, and the composition may really crystallise or unmix.", "cell": "Number 1 of 6. One cell's values scatter about the glass's.", "atoms_in_the_cell": {"H": 52, "Si": 85}, "structure": {"method": "A learned potential's quench, last relaxed in r²SCAN+rVV10 by our DFT code.", "cubic_cell_side_angstrom": 12.944, "positions_angstrom": {"H": [[2.74, 7.71, 0.1], [1.43, 5.53, 9.53], [6.38, 0.17, 4.38], [8.96, 12.75, 3.9], [9.82, 1.49, 8.31], [8.03, 10.81, 4.68], [11.68, 5.79, 2.86], [8.28, 2.0, 3.63], [6.45, 11.73, 7.43], [1.73, 9.74, 12.49], [0.83, 4.34, 6.99], [9.26, 12.72, 6.79], [0.85, 11.15, 1.71], [10.53, 5.63, 4.91], [11.76, 7.66, 1.82], [2.02, 10.89, 5.76], [10.94, 1.35, 0.26], [10.13, 3.5, 4.95], [0.46, 0.73, 2.66], [0.75, 2.3, 1.22], [7.75, 4.88, 3.25], [3.04, 3.24, 7.5], [6.65, 10.5, 1.78], [0.15, 1.89, 11.37], [12.11, 11.61, 5.19], [3.0, 0.56, 6.88], [3.04, 9.79, 1.61], [11.23, 6.23, 7.13], [2.78, 6.92, 11.0], [3.11, 11.61, 12.94], [5.81, 0.17, 9.36], [5.19, 2.27, 7.9], [7.42, 5.74, 7.56], [3.82, 10.99, 10.04], [12.78, 7.04, 8.58], [2.55, 1.19, 1.6], [2.47, 12.76, 3.62], [9.01, 1.72, 5.61], [7.95, 0.2, 8.68], [1.86, 2.39, 5.7], [9.56, 4.54, 7.57], [0.16, 0.05, 12.28], [10.25, 0.37, 1.94], [0.18, 0.54, 4.91], [5.34, 10.4, 4.24], [5.17, 0.38, 6.45], [9.37, 7.05, 6.45], [1.4, 10.17, 3.56], [7.72, 3.68, 6.15], [10.04, 4.18, 2.77], [11.07, 0.69, 6.07], [11.12, 8.25, 9.01]], "Si": [[10.18, 12.59, 10.94], [10.3, 3.34, 10.88], [10.91, 2.84, 0.11], [6.21, 10.94, 11.6], [10.84, 1.49, 9.64], [3.74, 10.74, 8.56], [1.56, 9.7, 4.97], [8.07, 2.79, 10.56], [5.27, 5.14, 4.82], [0.41, 12.28, 8.1], [12.47, 8.98, 5.92], [5.04, 4.45, 0.94], [1.9, 1.0, 2.92], [9.34, 3.84, 1.5], [8.75, 5.81, 0.4], [12.3, 11.77, 11.98], [6.42, 7.61, 2.89], [4.28, 1.5, 11.92], [5.44, 2.54, 2.16], [6.85, 6.98, 8.15], [4.75, 2.88, 4.38], [0.87, 2.48, 10.19], [4.57, 4.6, 9.94], [7.76, 2.28, 2.26], [3.43, 7.98, 10.17], [2.41, 2.8, 4.37], [5.92, 1.14, 5.43], [6.05, 10.42, 8.01], [8.12, 0.75, 11.67], [4.72, 6.01, 2.62], [12.7, 1.59, 8.33], [3.99, 2.84, 8.59], [9.67, 6.74, 11.34], [9.52, 10.94, 9.43], [7.9, 7.89, 1.1], [9.53, 6.72, 5.0], [7.73, 7.67, 10.24], [4.89, 0.5, 1.08], [12.47, 4.54, 3.06], [7.31, 0.48, 0.85], [2.9, 1.3, 9.98], [6.85, 4.7, 10.32], [4.7, 9.15, 11.8], [4.59, 6.6, 8.63], [6.39, 7.61, 12.23], [0.64, 7.68, 7.51], [0.19, 10.73, 9.91], [12.41, 3.47, 6.92], [1.93, 9.24, 8.93], [9.75, 11.37, 7.16], [1.52, 4.99, 4.07], [12.55, 8.23, 0.69], [3.84, 6.27, 6.4], [7.46, 11.11, 0.67], [0.02, 3.57, 0.97], [2.68, 12.75, 8.12], [1.51, 4.87, 12.64], [8.23, 1.64, 8.54], [10.29, 12.58, 3.24], [11.68, 0.85, 4.72], [7.8, 2.2, 6.32], [0.56, 4.83, 10.52], [10.71, 10.35, 2.61], [5.97, 0.21, 10.85], [5.44, 8.95, 4.57], [8.69, 9.9, 5.68], [1.59, 5.83, 6.27], [3.24, 8.07, 4.83], [6.66, 5.31, 12.51], [7.46, 10.02, 9.89], [1.63, 6.99, 0.78], [11.56, 3.17, 4.71], [6.77, 8.76, 6.53], [12.0, 11.14, 6.6], [11.19, 9.43, 9.92], [10.49, 8.84, 4.51], [11.21, 5.33, 10.18], [3.03, 10.14, 0.16], [2.58, 6.74, 2.95], [10.94, 5.01, 7.91], [12.56, 10.53, 1.13], [7.42, 5.99, 4.2], [9.34, 9.7, 0.79], [10.79, 8.62, 12.09], [3.67, 3.95, 12.06]]}}, "density": {"method": "It's an input.", "g_per_cm3": 1.87}, "pressure": {"method": "The static pressure at that density, in r²SCAN+rVV10 by our DFT code.", "known_error": "It was within 1.5 GPa of VASP's in 19 films. It depends on the quench, and isn't a prediction of a deposited film's stress.", "gpa": 0.8}, "thermal_conductivity": {"method": "Calculated by the harmonic theory of Allen and Feldman, in r²SCAN+rVV10 without spin, by our plane-wave PAW DFT code. That relaxed the cell's atoms again at its volume, to 0.003 eV/Å, and found its force constants by perturbation theory, at 500 eV and the k-point (¼, ¼, ¼). They were interpolated to 4×4×4 wavevectors. The long-ranged forces of the Born charges are left out in this cell, where the filled and empty levels at that k-point, which may be a defect's, lie within 0.5 eV, and the levels there are smeared by 0.05 eV. A mode's diffusivity sums its couplings to the others by the heat flux, and we gave that sum's delta function a Gaussian's standard deviation of 1.1 meV, which is four spacings of the lower half of the modes. The modes have Bose–Einstein statistics, and the structure is frozen at every temperature. Anharmonicity, the long free paths of sound waves, any electrons' heat and a film's interfaces are left out.", "known_error": "It failed its check, and can read far too low. For 17 films of silicon nitride, silicon and carbon at room temperature, it gave a median 0.7 of the measured value, and 0.4 to 1.0 for eight in ten. It told them apart no better than one constant does. Hydrogenated silicon came out at a third of the measured value, and a bulk diamond-like carbon at under a tenth. Three carbon films read 0.8 to 1.5 at room temperature, and 0.4 to 0.9 at 100 K.", "at_300_k_w_per_m_k": 0.484, "along_x_y_and_z_at_300_k_w_per_m_k": [0.513, 0.488, 0.451], "by_temperature_w_per_m_k": {"100 K": 0.305, "150 K": 0.382, "200 K": 0.43, "250 K": 0.462, "300 K": 0.484, "400 K": 0.509, "500 K": 0.523, "600 K": 0.531}, "notes_on_the_results": {"cautions": ["It had an imaginary mode of 4.4 cm⁻¹ at Γ, and was pushed along that and relaxed again."]}}, "run_times": ["r²SCAN+rVV10 relaxation, perturbation theory and Allen–Feldman sums in our DFT code (137 atoms): 5,398 s on 16 vCPUs (AMD EPYC)."]}